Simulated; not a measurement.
{"material": "amorphous SiO₂ on monolayer WSe₂", "family": "amorphous insulators on monolayer channels", "design": {"channel": "WSe2", "host": "Si", "guest": null, "share": 0.3, "nitrogen": 0}, "what": "one periodic stack of amorphous SiO₂ and monolayer WSe₂, with two interfaces", "formula": "W12H8O96Se24Si46", "method": "A stack is periodic, with one perfect trigonal prismatic sheet of 12 formula units between the two faces of a film of the insulator. The film was melted and quenched alone by the learned potential PET-MAD, with every mass set to 25 u, and four hydrogens on each face, which extra anions balance (two H₂O in an oxide). Restraints kept it within 21 Å, the anions apart, and each hydrogen on an anion near its face. That potential, with D3's dispersion, laid the sheet on the film and set the stack's height. Then r²SCAN+rVV10 relaxed its atoms for up to about eight steps at Γ, and r²SCAN at one other k-point lined up the sheet and the film's middle by the potentials at their atoms. The insulator's edges are medians over 6 cells of the glass alone, which PET-MAD quenched and r²SCAN relaxed. They are from PBE0 with 1/ε∞ of exact exchange, in one snapshot of PET-MAD's zero-point and 300 K vibrations. The sheet is cut from the 2H crystal, as r²SCAN+rVV10 relaxes that. Its edges are the free sheet's in HSE06, each moved as spin–orbit coupling moves r²SCAN's. The code is our DFT code, but for the crystal, the spin–orbit shifts and the glass's ε∞, which are VASP's.", "check_against_measurements": {"summary": "This method failed its check, against 20 barriers for holes by photoemission on MoS₂ and WS₂ of one or more layers. A change of insulator was 1.31 eV off (root mean square), where 0.5 was allowed and predicting no change gives 1.28. The values were 1.0 eV off, and the worst, one each of TiO₂ and ZnO, 2.5 eV. Three changes of channel on silica were 0.95 eV off, against 0.57. Six conduction edges by internal photoemission were from 0.4 eV too low to 1.4 eV too high. These figures are from before hydrogen was tethered to the anions in the melt. The channel's gap, which the barrier for electrons subtracts, is unchecked, as are the density, the permittivity and the bonds.", "properties": {}}, "caveats": ["The barriers rest on the dipoles of the film's faces, which the potential and the assumed amount of hydrogen set, and the standard errors leave that out. The potential feels no long-range field, and nothing keeps a film unpolarised. So a stack's barriers are for the film's middle, between faces whose own can differ by 2 eV. An insulator that is grown on a sheet may meet it quite differently, and its screening of the sheet's gap isn't included.", "A stack has a gap if r²SCAN gives it over 0.3 eV at its one k-point. The others are averaged in, and the mean is unsound if they are the majority.", "By our own rule, a cell is partly crystallised if its cations' strongest Bragg peak is over half a perfect crystal's. Glassy ones have 0.15 to 0.4 of it, and some lie between.", "The hybrid's gaps of these glasses can miss those of real films by about 2 eV either way. Silica's is 9.9 eV against a measured 8.9 (Afanas'ev and Stesmans, 2000).", "The quick quench leaves defects in some films, such as molecules of water, or silicon with under four anions."], "against_photoemission": "In this design's estimate for four sheets, against channels of more than one layer, the insulator's conduction edge over the channel's valence edge is 0.70 eV below one group's measured value.", "this_stack": {"electron_barrier_ev": 2.616, "hole_barrier_ev": 5.451, "r2scan_gap_at_one_k_point_ev": 2.299}, "mean_of_all_stacks": {"electron_barrier_ev": 2.394, "hole_barrier_ev": 5.673, "percent_with_a_gap": 93.75}, "partly_crystallised": false, "strongest_bragg_peak_of_the_cations": 0.168, "closest_pair_across_without_hydrogen": {"atoms": "Se–O", "angstrom": 3.25}, "hydrogens_on_no_anion": 0, "quench_ps": 13.8, "structure_from_learned_potential": {"lattice_angstrom": [[11.424, 0.0, 0.0], [-5.712, 9.894, 0.0], [0.0, 0.0, 28.969]], "sites_fractional": [["W", 0.149, 0.6628, 0.0589], ["Se", 0.8162, 0.3293, 0.0012], ["Se", 0.816, 0.3302, 0.1163], ["W", 0.3158, 0.9972, 0.0588], ["Se", 0.983, 0.6626, 0.0011], ["Se", 0.9826, 0.6634, 0.116], ["W", 0.1484, 0.1627, 0.0581], ["Se", 0.8163, 0.8302, 0.0008], ["Se", 0.816, 0.8293, 0.1158], ["W", 0.315, 0.4952, 0.0582], ["Se", 0.9819, 0.163, 0.0012], ["Se", 0.9831, 0.1629, 0.1161], ["W", 0.4832, 0.8299, 0.0586], ["Se", 0.148, 0.4954, 0.0018], ["Se", 0.1492, 0.496, 0.1159], ["W", 0.4827, 0.3298, 0.0584], ["Se", 0.1495, 0.9965, 0.0008], ["Se", 0.1481, 0.9964, 0.1154], ["W", 0.6502, 0.663, 0.0582], ["Se", 0.3155, 0.3292, 0.0007], ["Se", 0.3151, 0.3291, 0.1153], ["W", 0.8165, 0.9964, 0.0586], ["Se", 0.4825, 0.6631, 0.0011], ["Se", 0.4821, 0.661, 0.115], ["W", 0.6496, 0.1637, 0.0588], ["Se", 0.3165, 0.8309, 0.002], ["Se", 0.3163, 0.8301, 0.1161], ["W", 0.8158, 0.4962, 0.0586], ["Se", 0.4829, 0.1629, 0.0013], ["Se", 0.4823, 0.1637, 0.1161], ["W", 0.9821, 0.8295, 0.0582], ["Se", 0.6497, 0.496, 0.001], ["Se", 0.6489, 0.4962, 0.1159], ["W", 0.9817, 0.3288, 0.0588], ["Se", 0.6497, 0.9967, 0.0014], ["Se", 0.6497, 0.9966, 0.1159], ["Si", 0.8367, 0.6411, 0.366], ["Si", 0.5407, 0.9161, 0.7146], ["O", 0.7945, 0.0944, 0.3972], ["O", 0.2573, 0.3423, 0.4171], ["O", 0.1625, 0.691, 0.3504], ["O", 0.3484, 0.5652, 0.4655], ["O", 0.0117, 0.0871, 0.4124], ["O", 0.4358, 0.5485, 0.5481], ["O", 0.764, 0.6453, 0.4126], ["O", 0.2507, 0.9532, 0.3676], ["Si", 0.2726, 0.9844, 0.2698], ["O", 0.4805, 0.472, 0.8049], ["O", 0.8444, 0.4406, 0.277], ["O", 0.5123, 0.4157, 0.7051], ["O", 0.5965, 0.2779, 0.5714], ["O", 0.2212, 0.6126, 0.5314], ["Si", 0.4689, 0.4332, 0.2639], ["O", 0.2649, 0.3571, 0.6837], ["O", 0.9904, 0.7643, 0.3697], ["O", 0.4849, 0.8621, 0.7666], ["O", 0.6567, 0.3291, 0.6617], ["O", 0.2565, 0.9405, 0.6402], ["O", 0.8866, 0.0034, 0.6607], ["Si", 0.6142, 0.1921, 0.4403], ["Si", 0.4443, 0.9669, 0.49], ["O", 0.9656, 0.5206, 0.6408], ["O", 0.8397, 0.2525, 0.7675], ["O", 0.4218, 0.8634, 0.6774], ["O", 0.9392, 0.8559, 0.6058], ["O", 0.3325, 0.4136, 0.2927], ["O", 0.1383, 0.8504, 0.2893], ["O", 0.5149, 0.1262, 0.3945], ["Si", 0.3185, 0.7029, 0.8574], ["O", 0.8829, 0.2377, 0.2554], ["O", 0.5373, 0.5862, 0.2417], ["O", 0.2283, 0.3279, 0.8356], ["Si", 0.207, 0.8174, 0.7906], ["O", 0.9617, 0.1747, 0.8273], ["O", 0.771, 0.2257, 0.609], ["Si", 0.6342, 0.2288, 0.6186], ["O", 0.0872, 0.1197, 0.8928], ["O", 0.3573, 0.5908, 0.8445], ["Si", 0.4518, 0.4153, 0.5618], ["O", 0.3401, 0.9578, 0.8063], ["O", 0.7356, 0.6666, 0.653], ["O", 0.0967, 0.7043, 0.5782], ["O", 0.8196, 0.8058, 0.7277], ["O", 0.288, 0.488, 0.7617], ["O", 0.2923, 0.5257, 0.2192], ["O", 0.3601, 0.1883, 0.67], ["O", 0.4042, 0.3134, 0.2249], ["Si", 0.3542, 0.5076, 0.4151], ["Si", 0.8032, 0.9298, 0.7078], ["O", 0.785, 0.4787, 0.3591], ["O", 0.0276, 0.3412, 0.6112], ["O", 0.5962, 0.0604, 0.4691], ["O", 0.2137, 0.6763, 0.4404], ["O", 0.6072, 0.0989, 0.8097], ["O", 0.6365, 0.6973, 0.4814], ["O", 0.0158, 0.3176, 0.4215], ["Si", 0.3804, 0.9766, 0.3977], ["Si", 0.7983, 0.7174, 0.602], ["O", 0.2801, 0.1239, 0.2901], ["Si", 0.9759, 0.0089, 0.6156], ["Si", 0.8694, 0.2586, 0.3963], ["Si", 0.0798, 0.4745, 0.6444], ["O", 0.4528, 0.8539, 0.8558], ["Si", 0.9513, 0.5736, 0.5894], ["O", 0.9776, 0.7329, 0.6939], ["O", 0.0693, 0.3352, 0.9017], ["O", 0.1417, 0.19, 0.2232], ["O", 0.2027, 0.7003, 0.8233], ["O", 0.957, 0.0665, 0.5673], ["O", 0.2605, 0.0311, 0.2161], ["O", 0.0967, 0.4441, 0.2869], ["O", 0.3825, 0.2671, 0.5371], ["Si", 0.6773, 0.1848, 0.7622], ["Si", 0.9486, 0.1261, 0.5177], ["O", 0.336, 0.9585, 0.4516], ["O", 0.5135, 0.8027, 0.2138], ["Si", 0.3911, 0.929, 0.633], ["Si", 0.4408, 0.6547, 0.2364], ["O", 0.1341, 0.0909, 0.6284], ["Si", 0.7468, 0.4861, 0.3046], ["O", 0.0931, 0.2147, 0.4904], ["Si", 0.4926, 0.2166, 0.5281], ["Si", 0.5969, 0.6307, 0.5315], ["Si", 0.3921, 0.343, 0.6682], ["O", 0.8933, 0.3128, 0.3439], ["O", 0.2196, 0.5911, 0.6221], ["O", 0.9164, 0.4468, 0.556], ["O", 0.072, 0.2535, 0.7464], ["O", 0.7603, 0.5383, 0.7247], ["O", 0.8911, 0.225, 0.5303], ["Si", 0.0927, 0.8375, 0.7278], ["Si", 0.2219, 0.0501, 0.6612], ["O", 0.3633, 0.8318, 0.5888], ["Si", 0.8183, 0.682, 0.7001], ["Si", 0.3001, 0.6674, 0.4838], ["O", 0.4062, 0.9723, 0.277], ["Si", 0.3387, 0.4682, 0.8116], ["O", 0.2528, 0.6581, 0.9087], ["O", 0.6314, 0.2948, 0.753], ["O", 0.6969, 0.74, 0.5692], ["O", 0.4025, 0.8483, 0.3841], ["Si", 0.4779, 0.9485, 0.8104], ["Si", 0.9303, 0.1795, 0.7731], ["O", 0.7387, 0.8512, 0.4094], ["Si", 0.2529, 0.496, 0.2757], ["O", 0.5156, 0.58, 0.4036], ["O", 0.6222, 0.0804, 0.7191], ["Si", 0.132, 0.8149, 0.344], ["O", 0.37, 0.6583, 0.2862], ["O", 0.4259, 0.052, 0.5317], ["O", 0.2951, 0.5699, 0.3769], ["O", 0.2108, 0.7963, 0.7346], ["Si", 0.639, 0.3905, 0.7103], ["O", 0.8337, 0.6074, 0.5831], ["O", 0.4354, 0.4006, 0.6168], ["Si", 0.8462, 0.0051, 0.4249], ["O", 0.5888, 0.4149, 0.2881], ["Si", 0.9301, 0.3632, 0.2915], ["Si", 0.23, 0.6874, 0.5796], ["O", 0.1429, 0.989, 0.7097], ["O", 0.4239, 0.818, 0.4968], ["O", 0.6054, 0.4932, 0.5386], ["O", 0.5192, 0.0759, 0.6274], ["Si", 0.1852, 0.3903, 0.7224], ["O", 0.0707, 0.8319, 0.7854], ["O", 0.6442, 0.8684, 0.6977], ["O", 0.7676, 0.2928, 0.4246], ["Si", 0.2702, 0.695, 0.3874], ["O", 0.1058, 0.4559, 0.6975], ["Si", 0.2687, 0.1713, 0.237], ["O", 0.7941, 0.6486, 0.3112], ["O", 0.8452, 0.0309, 0.7513], ["Si", 0.9014, 0.3076, 0.5763], ["O", 0.5608, 0.2644, 0.4768], ["Si", 0.6592, 0.6938, 0.4268], ["Si", 0.1011, 0.2413, 0.4346], ["O", 0.8452, 0.0122, 0.4813], ["Si", 0.0871, 0.2412, 0.8634], ["H", 0.398, 0.8858, 0.2838], ["H", 0.5778, 0.8243, 0.1892], ["H", 0.7867, 0.1834, 0.2514], ["H", 0.0532, 0.1299, 0.2354], ["H", 0.0675, 0.0406, 0.8752], ["H", 0.2194, 0.7115, 0.9231], ["H", 0.1212, 0.4323, 0.8993], ["H", 0.516, 0.4442, 0.8299]]}, "structure_after_r2scan": {"lattice_angstrom": [[11.424, 0.0, 0.0], [-5.712, 9.894, 0.0], [0.0, 0.0, 28.969]], "sites_fractional": [["W", 0.0999, 0.648, 0.0608], ["Se", 0.7672, 0.3155, 0.0026], ["Se", 0.7667, 0.315, 0.118], ["W", 0.2667, 0.9826, 0.0605], ["Se", 0.9339, 0.6483, 0.0029], ["Se", 0.9334, 0.6486, 0.1182], ["W", 0.1001, 0.1485, 0.0599], ["Se", 0.7674, 0.8153, 0.0024], ["Se", 0.7668, 0.8155, 0.1178], ["W", 0.2662, 0.4809, 0.0602], ["Se", 0.9338, 0.1492, 0.0023], ["Se", 0.9338, 0.1483, 0.1179], ["W", 0.4342, 0.8151, 0.0602], ["Se", 0.0995, 0.4816, 0.0031], ["Se", 0.1001, 0.4811, 0.1184], ["W", 0.4334, 0.3153, 0.0602], ["Se", 0.1002, 0.9817, 0.0025], ["Se", 0.0996, 0.9821, 0.1178], ["W", 0.6009, 0.6483, 0.0601], ["Se", 0.2668, 0.3152, 0.0022], ["Se", 0.2666, 0.3146, 0.1178], ["W", 0.7676, 0.9824, 0.0599], ["Se", 0.434, 0.6479, 0.0027], ["Se", 0.4334, 0.6472, 0.1172], ["W", 0.6002, 0.1491, 0.0601], ["Se", 0.2665, 0.8155, 0.0034], ["Se", 0.2676, 0.8157, 0.1182], ["W", 0.7669, 0.4818, 0.0604], ["Se", 0.4332, 0.1486, 0.0026], ["Se", 0.4338, 0.1491, 0.118], ["W", 0.9337, 0.8153, 0.0603], ["Se", 0.6006, 0.4816, 0.0025], ["Se", 0.6, 0.4816, 0.118], ["W", 0.9334, 0.315, 0.0604], ["Se", 0.6003, 0.9821, 0.0024], ["Se", 0.6011, 0.9829, 0.1174], ["Si", 0.8486, 0.6435, 0.3699], ["Si", 0.5538, 0.9163, 0.7132], ["O", 0.8085, 0.0978, 0.3963], ["O", 0.2707, 0.3458, 0.4158], ["O", 0.1766, 0.6987, 0.3487], ["O", 0.3567, 0.5664, 0.4644], ["O", 0.0254, 0.0902, 0.4111], ["O", 0.4437, 0.547, 0.548], ["O", 0.7745, 0.6474, 0.4164], ["O", 0.2623, 0.9575, 0.3686], ["Si", 0.2646, 0.9919, 0.2705], ["O", 0.4952, 0.4713, 0.8087], ["O", 0.8605, 0.4546, 0.2792], ["O", 0.5248, 0.415, 0.7051], ["O", 0.6098, 0.2818, 0.5709], ["O", 0.2304, 0.617, 0.5297], ["Si", 0.4815, 0.4433, 0.2656], ["O", 0.2787, 0.3593, 0.6818], ["O", 0.0035, 0.7631, 0.3752], ["O", 0.4994, 0.8619, 0.7651], ["O", 0.671, 0.3307, 0.6608], ["O", 0.2688, 0.9404, 0.6398], ["O", 0.9001, 0.003, 0.6599], ["Si", 0.6285, 0.195, 0.4397], ["Si", 0.4593, 0.9697, 0.4894], ["O", 0.9769, 0.5215, 0.64], ["O", 0.8521, 0.2542, 0.7647], ["O", 0.4349, 0.8632, 0.6758], ["O", 0.9488, 0.855, 0.6039], ["O", 0.3487, 0.4273, 0.2959], ["O", 0.1338, 0.8584, 0.2923], ["O", 0.5292, 0.13, 0.394], ["Si", 0.3346, 0.7031, 0.8572], ["O", 0.9027, 0.2569, 0.2534], ["O", 0.5509, 0.5952, 0.2428], ["O", 0.2386, 0.3265, 0.8349], ["Si", 0.22, 0.8145, 0.7898], ["O", 0.9738, 0.178, 0.8254], ["O", 0.7825, 0.2249, 0.6074], ["Si", 0.6469, 0.2298, 0.6177], ["O", 0.0918, 0.1326, 0.896], ["O", 0.3738, 0.5931, 0.8419], ["Si", 0.4644, 0.4161, 0.561], ["O", 0.3539, 0.9567, 0.8038], ["O", 0.7473, 0.6683, 0.6528], ["O", 0.1056, 0.7062, 0.5774], ["O", 0.832, 0.8065, 0.7274], ["O", 0.3, 0.484, 0.7609], ["O", 0.3054, 0.5336, 0.2209], ["O", 0.3723, 0.1891, 0.6692], ["O", 0.4098, 0.3203, 0.2282], ["Si", 0.3655, 0.5113, 0.4139], ["Si", 0.8156, 0.9302, 0.7071], ["O", 0.7928, 0.481, 0.3615], ["O", 0.0397, 0.3432, 0.6105], ["O", 0.611, 0.063, 0.4683], ["O", 0.2251, 0.6812, 0.4388], ["O", 0.6207, 0.0985, 0.8081], ["O", 0.6419, 0.7038, 0.4816], ["O", 0.0294, 0.3204, 0.4207], ["Si", 0.3939, 0.9811, 0.3973], ["Si", 0.8072, 0.7166, 0.6015], ["O", 0.2835, 0.1332, 0.2934], ["Si", 0.9882, 0.0084, 0.6146], ["Si", 0.8831, 0.2621, 0.3954], ["Si", 0.0923, 0.4768, 0.6436], ["O", 0.4676, 0.8551, 0.8547], ["Si", 0.9611, 0.5743, 0.5888], ["O", 0.9904, 0.7354, 0.6925], ["O", 0.0738, 0.3518, 0.895], ["O", 0.15, 0.2219, 0.2329], ["O", 0.2178, 0.7003, 0.8231], ["O", 0.9719, 0.0691, 0.5664], ["O", 0.2416, 0.0407, 0.2187], ["O", 0.1123, 0.4572, 0.2897], ["O", 0.395, 0.2676, 0.5366], ["Si", 0.6895, 0.1845, 0.7608], ["Si", 0.964, 0.1289, 0.5168], ["O", 0.3516, 0.9638, 0.4514], ["O", 0.5288, 0.8115, 0.2148], ["Si", 0.4035, 0.9298, 0.6319], ["Si", 0.4545, 0.6638, 0.2371], ["O", 0.1461, 0.0884, 0.6277], ["Si", 0.7594, 0.4951, 0.3067], ["O", 0.1079, 0.2175, 0.4893], ["Si", 0.5062, 0.2182, 0.5276], ["Si", 0.6042, 0.6325, 0.531], ["Si", 0.406, 0.3444, 0.6674], ["O", 0.9051, 0.3165, 0.3433], ["O", 0.2302, 0.5938, 0.6205], ["O", 0.9276, 0.448, 0.5553], ["O", 0.082, 0.2514, 0.7431], ["O", 0.7743, 0.539, 0.7237], ["O", 0.9063, 0.2277, 0.5293], ["Si", 0.1062, 0.8362, 0.7272], ["Si", 0.2345, 0.05, 0.6611], ["O", 0.3741, 0.8338, 0.5872], ["Si", 0.8313, 0.6835, 0.6997], ["Si", 0.31, 0.6705, 0.4822], ["O", 0.3979, 0.9775, 0.2737], ["Si", 0.3518, 0.4659, 0.8114], ["O", 0.273, 0.657, 0.9085], ["O", 0.6421, 0.2942, 0.752], ["O", 0.704, 0.7385, 0.5694], ["O", 0.4162, 0.8532, 0.3836], ["Si", 0.4916, 0.9475, 0.8091], ["Si", 0.9425, 0.1809, 0.7715], ["O", 0.7521, 0.8546, 0.4089], ["Si", 0.2675, 0.5068, 0.2772], ["O", 0.5276, 0.5856, 0.4032], ["O", 0.6334, 0.0807, 0.7174], ["Si", 0.1407, 0.8199, 0.3457], ["O", 0.3843, 0.6697, 0.2869], ["O", 0.4416, 0.0543, 0.5314], ["O", 0.3064, 0.5742, 0.3759], ["O", 0.2228, 0.7929, 0.7335], ["Si", 0.6529, 0.3914, 0.7095], ["O", 0.8413, 0.6052, 0.5829], ["O", 0.4543, 0.4027, 0.6161], ["Si", 0.8603, 0.0087, 0.4239], ["O", 0.6028, 0.4256, 0.2895], ["Si", 0.9458, 0.3756, 0.2916], ["Si", 0.2396, 0.6903, 0.5783], ["O", 0.1579, 0.9891, 0.7098], ["O", 0.4365, 0.8196, 0.4954], ["O", 0.6159, 0.4961, 0.5361], ["O", 0.5307, 0.0775, 0.6262], ["Si", 0.1981, 0.3903, 0.7212], ["O", 0.0836, 0.8291, 0.7845], ["O", 0.6575, 0.8694, 0.6956], ["O", 0.7824, 0.2957, 0.4246], ["Si", 0.2829, 0.7005, 0.3857], ["O", 0.1212, 0.4592, 0.6964], ["Si", 0.2679, 0.1858, 0.2415], ["O", 0.8087, 0.6573, 0.3155], ["O", 0.8552, 0.0312, 0.7504], ["Si", 0.9141, 0.3091, 0.5753], ["O", 0.5744, 0.2663, 0.4764], ["Si", 0.6697, 0.6985, 0.4273], ["Si", 0.115, 0.2441, 0.4334], ["O", 0.8603, 0.0154, 0.4804], ["Si", 0.0961, 0.2491, 0.8629], ["H", 0.393, 0.8909, 0.2749], ["H", 0.5951, 0.8354, 0.1907], ["H", 0.8134, 0.2179, 0.2406], ["H", 0.0556, 0.1594, 0.2379], ["H", 0.0743, 0.0493, 0.8819], ["H", 0.2555, 0.7153, 0.9279], ["H", 0.1446, 0.4428, 0.9017], ["H", 0.4985, 0.3889, 0.8082]]}, "definitions": "The barrier for holes is the channel's valence edge less the insulator's, and that for electrons is the insulator's conduction edge less the channel's. By our own rule, the glass's valence edge passes over one filled level for every 20 anions, which in oxides usually puts it 0.2 to 0.7 eV under the highest, and with nitrogen can put it further. Its conduction edge passes over up to as many empty levels that are spread over fewer than ten atoms.", "run_times": ["r²SCAN and HSE06 on the channel in our DFT code, 2 runs (3 to 12 atoms): 24 to 45 s each on 16 vCPUs (AMD EPYC, Intel Xeon).", "melt, quench and vibrations of the glass with PET-MAD, 6 runs (117 atoms): 2,438 to 2,602 s each on 4 vCPUs (AMD EPYC).", "r²SCAN relaxation of the glass in our DFT code, 6 runs (117 atoms): 114 to 294 s each on 16 vCPUs (AMD EPYC, Intel Xeon).", "levels of the glass in our DFT code, once with HSE06 and twice with dielectric-dependent PBE0, 6 runs (117 atoms): 205 to 374 s each on 16 vCPUs (AMD EPYC, Intel Xeon).", "melt and quench of the film with PET-MAD, 16 runs (150 atoms): 1,723 to 2,804 s each on 4 vCPUs (AMD EPYC).", "relaxation of the sheet on the film with PET-MAD and D3, 16 runs (186 atoms): 330 to 785 s each on 4 vCPUs (AMD EPYC).", "r²SCAN+rVV10 relaxation of the stack in our DFT code, 16 runs (186 atoms): 70 to 357 s each on 16 vCPUs (AMD EPYC, Intel Xeon)."]}